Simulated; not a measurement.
{"formula": "VNiGa", "space_group": "I4mm", "property": "magnetic ground state among collinear orders", "method": {"name": "r²SCAN", "program": "dft", "known_error": "On metals of V to Ni other than oxides and halides in our tests, it told rightly whether a magnet has a net moment or is an antiferromagnet in 82 of 96, made strong magnets' net moments 14% too large on average, and gave moments to 13 of 22 that have no magnetic order. Its competing phases and elements may have used any of our builds. Put on one zero, their energies agreed within 0.13 meV per atom in nine of ten, but about one magnetic run in fifty ended in another state."}, "notes": ["The moments are spins alone, and a site's is that within a sphere whose radius is about 0.4 of its atom's shortest bond.", "Plain r²SCAN's moments in the antiferromagnetic metals that we tested were about right where the measured ones are large, but 1 to 2 μB too high where those are about 2 μB or less. Plain r²SCAN also gives moments, small or large, to many metals that have no magnetic order."], "caution": "Some of these results are doubtful; see the notes after them.", "values": {"magnetic_order": "antiferromagnetic", "kind_of_order_is_decided_in_this_method": true, "net_moment_μB_per_formula_unit": 0.0, "site_moments_μB": {"V": [1.21, -1.21], "Ni": [0.08, -0.08]}, "list_of_orders": [{"order": "the ground state's order (spins opposed in all of the V–V pairs at 2.67 Å)", "energy_meV_per_magnetic_atom": -17.9}, {"order": "spins opposed in all of the Ni–Ni pairs at 5.53 Å (0.1 μB on V and 0.2 μB on Ni)", "energy_meV_per_magnetic_atom": -1.2}, {"order": "parallel spins (0.1 μB on V and 0.2 μB on Ni)", "energy_meV_per_magnetic_atom": 0}]}, "structure": {"cell": {"a": 2.693, "c": 10.42}, "sites": [["V", "2a", 0, 0, 0], ["Ni", "2a", 0, 0, 0.3356], ["Ga", "2a", 0, 0, 0.6824]], "relaxed_in": "r²SCAN", "starting_structure": "a calculated one from the Alexandria database"}, "ground_state": {"method": "r²SCAN", "program": "dft", "energy_above_hull_meV_per_atom": 59}, "notes_on_the_results": {"notes": ["By their coarse meshes of k-points, the list's energies can be several meV off.", "The crystal lies 59 meV per atom above another structure of this formula, one from Alexandria in space group P6_3/mmc.", "Spins are opposed in all of the V–V pairs at 2.69 Å and in none at 3.81 Å. The spins form alternating (110) layers, 1.9 Å apart.", "This is the lowest state found from six collinear starts. The list's distances and energies, per V, are from rougher runs with fewer k-points, on the structure relaxed from parallel spins. With the two compared states relaxed and with the full k-points, this state lies 27 meV per V below parallel spins. The list leaves out the state without moments, which lies at +1.0.", "In its magnetic order, a distortion strains the crystal by up to 0.6%, which is averaged out in the structure that is given."]}}